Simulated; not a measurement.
{"formula": "CaScPt", "space_group": "P4/nmm", "property": "Bader charges", "method": {"name": "r²SCAN, with Bader's analysis of the density", "program": "our DFT code", "known_error": "In our tests on over 100 crystals, our DFT code's and VASP's mean charges of an element differed by 0.01 e in the median, and by about 0.3 e at most, in perchlorates, where our DFT code's match a calculation with all the electrons."}, "notes": ["A Bader charge is not an oxidation state: in a salt it's usually smaller, and in an alloy it also counts how the atoms share the space.", "Our own script averages the atoms' charges, and gives any maximum of the density on a bond between two like atoms of a non-metal or metalloid to those atoms.", "Electrons between the atoms, as in an electride, count as an atom's unless the density has a maximum there.", "The values leave out spin–orbit coupling."], "caution": "The crystal's structure or ground state is in some doubt; see the notes after the results.", "values": {"mean_charges_e": {"Ca": 1.35, "Sc": 1.48, "Pt": -2.82}, "mean_basin_volumes_Å3": {"Ca": 16.5, "Sc": 12.2, "Pt": 45.2}}, "structure": {"origin_choice": 2, "cell": {"a": 4.458, "c": 7.43}, "sites": [["Ca", "2c", 0.25, 0.25, 0.3669], ["Sc", "2a", 0.75, 0.25, 0], ["Pt", "2c", 0.25, 0.25, 0.7937]], "relaxed_in": "r²SCAN", "starting_structure": "a calculated one from the Alexandria database"}, "ground_state": {"method": "r²SCAN", "program": "our DFT code", "energy_above_hull_meV_per_atom": 15, "magnetic_order": "none"}, "notes_on_the_results": {"notes": ["The remaining notes are on the crystal's structure and ground state.", "The crystal lies 15 meV per atom above another structure of this formula, one built by analogy with a form of CaMgPd, in space group Pnma."]}, "run_times": {"this_property": ["Our DFT code, r²SCAN single point with Bader charges (6 atoms, 576 k-points): 15 s on 4 vCPUs (AMD EPYC)."]}}